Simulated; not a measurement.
{"material": "amorphous Ti₄₅Ta₃₈Ba₁₇ oxide", "nominal_atomic_percent": {"Ba": 5.63, "O": 66.89, "Ta": 12.58, "Ti": 14.9}, "how_its_cells_were_made": "The learned potential PET-MAD-S 1.6 cooled 6 melts of about 98 atoms (starting temperature 4100 to 4400 K) at 90 to 97 K/ps, with its pressure corrected to DFT's, to 45% of their starting temperature, and then to 300 K in a few ps. VASP, in r²SCAN+rVV10 without spin, then relaxed each glass's atoms and volume at 0 K. Springs kept the hot anions from pairing. So fast a quench leaves more disorder than a real glass has, and the composition may really crystallise or unmix.", "cell": "Number 3 of 6. One cell's values scatter about the glass's.", "atoms_in_the_cell": {"Ba": 6, "O": 64, "Ta": 12, "Ti": 14}, "structure": {"method": "A learned potential's quench, last relaxed in r²SCAN+rVV10 by our DFT code.", "cubic_cell_side_angstrom": 10.98, "positions_angstrom": {"Ba": [[4.64, 2.87, 9.01], [0.82, 3.4, 2.76], [7.17, 5.81, 9.9], [6.41, 9.8, 10.95], [8.86, 7.78, 2.72], [0.16, 4.32, 8.11]], "O": [[3.49, 0.58, 5.48], [9.77, 10.63, 6.47], [5.19, 7.24, 8.49], [0.81, 7.46, 2.92], [5.6, 4.71, 1.06], [0.84, 1.87, 5.53], [10.45, 5.79, 6.21], [1.74, 5.06, 4.69], [6.07, 1.65, 7.1], [3.42, 7.76, 2.16], [10.03, 1.36, 3.4], [6.41, 10.06, 7.78], [5.5, 4.4, 5.47], [9.69, 9.94, 9.54], [8.01, 8.71, 6.44], [8.49, 7.67, 0.2], [6.93, 4.33, 3.32], [6.0, 2.07, 0.2], [4.28, 5.75, 3.86], [10.27, 8.49, 7.6], [2.44, 6.89, 10.97], [0.59, 4.76, 10.71], [3.34, 5.81, 6.63], [1.77, 9.79, 1.7], [7.5, 10.27, 2.59], [10.35, 2.24, 9.87], [1.8, 10.83, 9.89], [3.17, 3.04, 6.56], [2.5, 7.97, 8.37], [3.39, 3.16, 3.79], [6.22, 6.93, 2.87], [3.54, 5.2, 9.48], [2.99, 5.02, 1.72], [8.08, 1.41, 5.25], [4.02, 9.26, 9.93], [4.77, 0.3, 2.64], [8.27, 3.58, 0.45], [5.16, 7.16, 0.23], [0.23, 8.01, 0.1], [0.37, 10.41, 4.54], [3.75, 0.57, 8.05], [4.1, 9.31, 6.99], [7.39, 6.43, 7.38], [5.52, 1.86, 4.49], [2.48, 2.8, 10.84], [5.94, 10.29, 5.06], [10.03, 10.06, 2.08], [8.2, 0.83, 8.61], [5.43, 7.37, 5.76], [7.79, 3.34, 8.81], [7.36, 1.89, 2.78], [9.82, 2.26, 6.87], [10.22, 7.99, 5.11], [1.53, 10.45, 7.13], [8.02, 6.51, 4.96], [7.76, 3.81, 6.04], [8.45, 0.78, 0.41], [0.45, 1.17, 1.09], [2.03, 1.07, 3.12], [1.51, 2.06, 8.41], [10.28, 5.42, 3.48], [9.61, 6.45, 8.75], [7.8, 8.5, 8.92], [1.74, 7.93, 5.71]], "Ta": [[9.11, 7.07, 6.76], [0.39, 6.39, 4.53], [1.13, 1.52, 10.37], [6.73, 3.24, 1.41], [2.11, 1.33, 6.77], [6.26, 6.06, 4.61], [7.96, 2.32, 7.19], [5.18, 10.97, 6.65], [3.54, 4.43, 5.28], [9.78, 8.06, 9.89], [2.37, 4.89, 10.93], [4.54, 6.31, 2.0]], "Ti": [[1.65, 8.03, 1.43], [6.29, 0.31, 3.58], [8.6, 2.07, 10.11], [3.92, 7.35, 9.83], [8.89, 0.46, 2.15], [6.4, 8.04, 7.31], [3.25, 7.62, 6.68], [3.66, 1.36, 3.77], [0.26, 9.34, 6.03], [8.6, 9.96, 8.0], [2.87, 9.88, 8.64], [10.04, 1.08, 5.34], [0.69, 10.86, 2.64], [6.95, 3.01, 4.57]]}}, "density": {"method": "The volume that VASP's r²SCAN+rVV10 gave after the learned potential's quench.", "known_error": "It was 4% from the measured density (root mean square) in 45 oxide glasses and dense films.", "g_per_cm3": 5.88}, "thermal_conductivity": {"method": "Calculated by the harmonic theory of Allen and Feldman, in r²SCAN+rVV10 without spin, by our plane-wave PAW DFT code. That relaxed the cell's atoms again at its volume, to 0.003 eV/Å, and found its force constants by perturbation theory, at 500 eV and Γ. They were interpolated to 4×4×4 wavevectors, with the long-ranged forces of the Born charges. A mode's diffusivity sums its couplings to the others by the heat flux, and we gave that sum's delta function a Gaussian's standard deviation of 1.2 meV, which is four spacings of the lower half of the modes. The modes have Bose–Einstein statistics, and the structure is frozen at every temperature. Anharmonicity, the long free paths of sound waves, any electrons' heat and a film's interfaces are left out.", "known_error": "It usually reads low, and it failed its check on films. For about 55 bulk oxide glasses at room temperature, it gave a median 0.8 of the measured value, and 0.65 to 1.1 for eight in ten. About a quarter of those were measured as diffusivities, which we multiplied by our own heat capacities. For 19 oxide and nitride films the median was 0.8 too, but that range was 0.5 to 1.6, and it predicted the changes between one laboratory's films no better than assuming none. In–Zn and In–Ga–Zn oxides read 0.45 to 0.75, and no oxide of Hf or Zr could be checked. Other temperatures are nearly unchecked, and the cold values can be much lower still, as Si₃N₄'s was at 100 K.", "at_300_k_w_per_m_k": 0.692, "along_x_y_and_z_at_300_k_w_per_m_k": [0.699, 0.648, 0.728], "by_temperature_w_per_m_k": {"100 K": 0.346, "150 K": 0.476, "200 K": 0.572, "250 K": 0.642, "300 K": 0.692, "400 K": 0.755, "500 K": 0.791, "600 K": 0.813}}, "dielectric_response": {"method": "Perturbation theory in r²SCAN+rVV10 by our DFT code, on a shifted 2×2×2 mesh, with the ions' part from the harmonic modes at Γ. One soft mode can dominate that part in a cell.", "known_error": "These weren't themselves checked against measurements. In 356 oxide cells both constants were a median 2% above those of a method in VASP, whose static constant erred by about 25% against measured oxides. That one was 1.6 to 1.8 times too high for five of nine films with much La or Zr, and only 0.4 to 0.6 of the four highest measured constants, those of Nb₂O₅, SrTa₂O₆, LaLuO₃ and a bismuth borate.", "electronic_dielectric_constant": 4.44, "static_dielectric_constant": 24.7, "mean_born_charges_e": {"Ba": 2.9, "O": -2.48, "Ta": 5.94, "Ti": 5.01}}, "run_times": ["r²SCAN+rVV10 relaxation, perturbation theory with a field and Allen–Feldman sums in our DFT code (96 atoms): 508 s on 16 vCPUs (AMD EPYC)."]}